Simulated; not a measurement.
{"formula": "SmDyCF2", "space_group": "P3m1", "property": "relaxed structure and formation energy", "method": {"name": "r²SCAN", "program": "our DFT code", "known_error": "On compounds of trivalent lanthanides with 4f in the core in our tests, it missed measured volumes by 1.5% and five formation enthalpies by 0.1 eV per atom on average. Its competing phases and elements may have used any of our builds. Put on one zero, their energies agreed within 0.13 meV per atom in nine of ten, but about one magnetic run in fifty ended in another state."}, "notes": ["A learned potential took the relaxation's first steps, and DFT finished it. No distortion of lower symmetry was looked for, except any that an order of spins or orbitals brings, so the crystal may be unstable against one.", "The hull is built from a list of measured and predicted phases of these elements, in the same method. Most of those were relaxed by a learned potential and then loosely by DFT, which in a few left the potential's cell as it was.", "A label such as F1 counts that element's sites, in the structure's order.", "Our list of phases has no other structure of this formula, so none was compared.", "Sm and Dy are calculated as trivalent, with their 4f electrons held in the core, so those moments and levels are left out. Their PAW files are pslibrary's, regenerated with an added f projector that was set by agreement with VASP.", "The gap in r²SCAN is typically 20 to 30% too narrow, by our tests."], "values": {"formation_energy_eV_per_atom": -2.675, "energy_above_hull_meV_per_atom": 4, "band_gap_eV": 1.31, "gap_is_direct": false, "least_direct_gap_eV": 1.4, "density_g_per_cm3": 7.9, "volume_Å3_per_atom": 15.25, "magnetic_order_without_4f_moments": "none", "dimensions_of_bonding": 3, "is_polar": true, "nearest_neighbours_Å": {"Dy–F": 2.37, "Sm–F": 2.45, "Dy–C": 2.54}, "neighbours": {"Sm": "4 F (3 at 2.45 and 1 at 2.61 Å) and 3 C at 2.55 Å", "Dy": "4 F (3 at 2.37 and 1 at 2.43 Å) and 3 C at 2.54 Å", "C": "3 Dy at 2.54 Å and 3 Sm at 2.55 Å", "F1": "3 Dy at 2.37 Å and 1 Sm at 2.61 Å", "F2": "1 Dy at 2.43 Å and 3 Sm at 2.45 Å"}, "shortest_distances_of_other_pairs_Å": {"Sm–Dy": 3.49, "Sm–Sm": 3.72, "Dy–Dy": 3.72}, "lowest_mixture_of_other_formulas": [{"formula": "Dy2CF2", "space_group": "P-3m1", "share_of_atoms": 0.5, "formation_energy_eV_per_atom": -2.735, "structure_is_by_analogy": true}, {"formula": "Sm2CF2", "space_group": "P-3m1", "share_of_atoms": 0.5, "formation_energy_eV_per_atom": -2.623, "structure_is_by_analogy": true}], "energy_above_that_mixture_meV_per_atom": 4}, "structure": {"cell": {"a": 3.716, "c": 6.377}, "sites": [["Sm", "1a", 0, 0, 0], ["Dy", "1b", "1/3", "2/3", 0.4322], ["C", "1c", "2/3", "1/3", 0.2176], ["F", "1a", 0, 0, 0.5913], ["F", "1b", "1/3", "2/3", 0.8136]], "relaxed_in": "r²SCAN", "before_relaxation": {"source": "a calculated one from the Open Quantum Materials Database", "space_group": "P3m1", "cell": {"a": 3.686, "c": 6.409}, "sites": [["Sm", "1a", 0, 0, 0], ["Dy", "1b", "1/3", "2/3", 0.429], ["C", "1c", "2/3", "1/3", 0.2167], ["F", "1a", 0, 0, 0.59], ["F", "1b", "1/3", "2/3", 0.8153]]}}, "notes_on_the_results": {"notes": ["Through its 3 C and 4 F, Sm shares edges with 6 Sm and 6 Dy, and corners with 3 Dy. Through its 3 C and 4 F, Dy shares edges with 6 Sm and 6 Dy, and corners with 3 Sm.", "The formation energy is relative to rhombohedral Sm, hcp Dy (taken without spin, though weak 5d moments would lower that metal by about 20 meV per atom in r²SCAN with 4f frozen), graphite and F₂ molecules.", "Holding 4f in the core leaves false steps in formation energy from one lanthanide to the next. The energy above the hull mostly cancels these steps. A frozen 4f shell overstates the lanthanides' contraction. In our r²SCAN tests against measured cells, insulators' volumes were typically 2% too large with Pr or Nd and 1 to 2% too small with Dy to Tm, against 0.5% too large with Y, La or Lu. Sm's empty 4f level may really lie below the conduction band, and narrow the gap. Sm is really divalent in salts such as its diiodide, but is held trivalent here. So this crystal may really lie above a mixture that holds Sm²⁺.", "No moments survive from a start with parallel spins.", "The band gap is indirect, from a point near k = (0, 0.06, 0.33) to M. The least direct gap lies at M. Here k is in the reciprocal axes of the conventional cell."]}, "run_times": {"relaxation_and_ground_state": ["The learned potential PET-OMat, first guess at the structure, which DFT may not use (5 atoms): 10 s on 4 vCPUs (AMD EPYC).", "Our DFT code, r²SCAN single point, 2 runs (5 atoms): 7 s (144 k-points, spin-polarised) and 8 s (576 k-points) on 4 vCPUs (Intel Xeon).", "Our DFT code, r²SCAN relaxation (5 atoms, 144 k-points, 7 steps): 11 s on 4 vCPUs (Intel Xeon).", "Our DFT code, r²SCAN single point with band energies, 3 runs (5 atoms, 144 k-points): from 10 s (bands at 125 k-points) to 10 s (bands at 30 k-points) on 4 vCPUs (Intel Xeon), summing to 30 s.", "Together these used 4.4 vCPU-minutes."]}}